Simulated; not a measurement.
{"film": "amorphous In–Ga–Zn oxide (In:Ga:Zn = 1:3:6)", "defect": "an oxygen vacancy", "method": "Plane-wave PAW DFT in VASP 6.6.1, with the potentials In_d, Ga_d_GW, Zn, O and H, at 450 eV, in a periodic amorphous cell of about 72 metal atoms, made self-consistent at the one k-point (¼, ¼, ¼). Each run begins with a rough one in PBEsol, which in a charged cell gives a BRMIX warning, as it starts from neutral atoms. Every run is a single point at a structure that r²SCAN relaxed in our DFT code, in a cell that a learned potential had quenched. A defect's structure is a minimum from a search about one site. It needn't be the lowest there, nor its charge the stable one. The cell has one defect for about 100 O, and a uniform background cancels any charge. Its O are matched to the perfect film's by the least movement, which also names any vacant site, and a distance from the defect is from the nearest of that site and its H. The O K edge is the absorption of X-rays by one O's 1s electron, in the dipole approximation, as the mean of three polarisations. The cell is made self-consistent, without spin, with a whole 1s electron or half of one taken from that O and from the cell, in the meta-GGA r²SCAN or LAK. With that density held, the empty levels are found at four special k-points. A line's energy is its level, plus the cost in total energy of the whole hole in the same functional, plus one constant for each method, which puts crystalline ZnO's highest peak at 537.6 eV, the median of seven published spectra, which span 1.1 eV. Lines are Gaussians, 1 eV wide at half height, and there are no vibrations or excitations of a second electron. Everything is for 528 to 548 eV. The edge is where the cross-section first reaches 0.25 Mb, the mean energy is weighted by it, and a peak is a maximum that stands out by 3% of the highest. An initial-state shift is the depth of r²SCAN's 1s level with no hole, less the mean in the perfect cell. For that, the levels of the half of the atoms that lie furthest from the defect are aligned with the perfect cell's. The O is the hydroxyl's, or at a vacancy the one within 4 Å whose level the vacancy changes most, up or down. It's compared with the O at the same site of the perfect film. A film's spectrum would be the mean over all its O. The initial-state shifts aren't corrected for the charged defect's periodic images or background. In, Ga and Zn count as bonded to O within 2.65, 2.35 and 2.5 Å, and to H within 2.45, 2.2 and 2.25, and H to O within 1.3.", "film's_making": "The film is modelled by 8 cubic, periodic and stoichiometric cells of 154 atoms, with no surface and no hydrogen of their own. A learned potential cooled each from a melt, at 10 K/ps from 1,900 to 700 K, at no pressure. r²SCAN relaxed the cells to zero pressure, though a cube keeps a shear stress of about 1 GPa, and aged them: it put a vacancy (neutral, and +2) or a proton at each O, or a hydride beside each metal atom, relaxed, undid that and relaxed again, and kept any form that was over 0.04 eV lower with no O–O or metal–metal bond. A wider search can still find lower ones. A sputtered or ALD film isn't made so, and its structure may differ.", "known_errors": "At three sites in r²SCAN with a whole hole, a 3×3×3 mesh in place of the four k-points changed the cross-section by 1% on average, and moved the edge and peaks by at most 0.1 eV, though a faint peak can come or go. No larger cell was tried, and no second code has repeated a spectrum.", "lab_check": "Six measured peaks of crystalline β-Ga₂O₃, In₂O₃ and Mg(OH)₂ were compared with our nearest ones. On the scale that we had fixed beforehand, from the highest peaks of ZnO and MgO, r²SCAN's with a whole hole were 1.0 eV off on average, or 30% of the peaks' spacing, which misses our bar of 15%. That matched different peaks of MgO, so after seeing the spectra we set the scale here on ZnO alone. On it the miss is 0.5 eV (15%) with a whole hole in either functional, which is no fresh test. Half a hole does as well on the oxides, but gives no separate first peak in the hydroxide. The heights weren't checked, and we found no measured spectrum of a film like these or of a defect.", "series": "O K edges: oxygen vacancies in amorphous In–Ga–Zn oxide (In:Ga:Zn = 1:3:6)", "cell": {"name": "cell 4, site 107", "atoms_with_no_defect": "In7 Ga21 Zn42 O84", "side_Å": 12.47, "film's_density_g/cm³": 5.44}, "charge": "+2", "metals_about_the_vacant_site_in_the_perfect_film": "GaZn3", "atoms_within_4_Å_of_the_defect_or_described_below,_by_their_numbers_in_this_cell,_xyz_in_Å": "the vacant site: 0.00 0.00 0.00; O 134: 0.61 -0.81 -1.19; Zn 48: 1.36 1.05 -1.14; Ga 24: 1.18 -1.93 0.16; O 84: 1.49 -0.98 1.73; Zn 42: -1.09 -1.20 -1.96; Zn 34: -1.08 0.81 2.24; O 77: -0.25 -2.93 0.78; Zn 33: -0.05 -1.94 2.46; O 150: -2.50 -2.00 -0.83; O 71: 0.59 2.31 -2.35; O 98: 0.51 1.56 2.95; O 76: -2.65 1.56 1.63; O 130: -1.68 0.26 -3.10; O 117: 3.13 0.19 -1.67; O 151: 2.51 2.60 -0.47; Zn 36: 2.15 -1.00 -2.81; O 138: -1.18 -0.70 3.47; Zn 39: 3.71 -0.52 -0.01; O 121: 2.83 -2.53 -0.31; In 1: 2.42 0.41 3.07; Ga 9: -1.86 -3.49 0.06", "about_this_form": ["The film doesn't go back once this defect is undone, so its changes include a lasting rearrangement."], "O": "atom 84", "is": "the most changed O within 4 Å", "neighbours_(and_how_many_O_each_metal_has)": "Ga at 1.86 Å (4 O), Zn at 1.96 Å (4 O), In at 2.15 Å (6 O)", "from_the_defect_Å": 2.49, "in_the_perfect_film": "Zn at 2.01 Å (4 O), Ga at 2.06 Å (5 O), Zn at 2.16 Å (5 O), In at 2.21 Å (6 O)", "moved_from_there_Å": 0.5, "initial-state_shift_in_r²SCAN_eV": -0.38, "of_which_the_change_from_the_perfect_film_eV": -0.49, "absorption_in_the_perfect_film": {"cross-section_in_Mb_at_every_0.5_eV_from_528_eV": {"r²SCAN, whole hole": "0.00 0.00 0.00 0.00 0.00 0.00 0.02 0.06 0.20 0.47 0.83 1.17 1.26 1.14 0.96 0.82 0.79 0.86 0.85 0.71 0.57 0.49 0.47 0.54 0.59 0.56 0.50 0.46 0.44 0.40 0.37 0.34 0.32 0.32 0.31 0.30 0.30 0.33 0.34 0.34 0.32", "r²SCAN, half a hole": "0.00 0.00 0.00 0.00 0.00 0.02 0.05 0.13 0.26 0.45 0.73 1.05 1.26 1.24 1.08 0.94 0.95 1.03 1.06 0.98 0.80 0.62 0.63 0.73 0.76 0.69 0.64 0.61 0.55 0.51 0.46 0.42 0.39 0.37 0.35 0.34 0.37 0.39 0.37 0.35 0.36", "LAK, whole hole": "0.00 0.00 0.00 0.00 0.00 0.00 0.02 0.08 0.23 0.49 0.82 1.16 1.24 1.09 0.90 0.77 0.77 0.85 0.82 0.69 0.56 0.47 0.45 0.51 0.55 0.53 0.48 0.44 0.42 0.39 0.36 0.33 0.32 0.32 0.31 0.30 0.30 0.32 0.34 0.33 0.32"}, "peaks_in_eV_(and_Mb)": {"r²SCAN, whole hole": "533.9 (1.26), 536.7 (0.88), 540.0 (0.59)", "r²SCAN, half a hole": "534.2 (1.28), 536.9 (1.06), 539.9 (0.77)", "LAK, whole hole": "533.8 (1.24), 536.6 (0.86), 540.1 (0.55)"}, "edge_eV": {"r²SCAN, whole hole": 532.11, "r²SCAN, half a hole": 531.96, "LAK, whole hole": 532.03}, "mean_energy_eV": {"r²SCAN, whole hole": 538.23, "r²SCAN, half a hole": 538.43, "LAK, whole hole": 538.21}}, "absorption_with_the_defect": {"cross-section_in_Mb_at_every_0.5_eV_from_528_eV": {"r²SCAN, whole hole": "0.00 0.00 0.00 0.00 0.00 0.01 0.04 0.14 0.35 0.59 0.77 0.82 0.77 0.77 0.85 0.95 0.94 0.88 0.82 0.80 0.75 0.61 0.51 0.50 0.49 0.48 0.49 0.46 0.41 0.39 0.38 0.36 0.37 0.38 0.39 0.42 0.42 0.38 0.32 0.32 0.37", "r²SCAN, half a hole": "0.00 0.00 0.00 0.00 0.01 0.03 0.09 0.22 0.38 0.55 0.68 0.71 0.70 0.73 0.84 0.95 1.02 1.04 1.08 1.07 0.93 0.77 0.71 0.69 0.66 0.67 0.65 0.57 0.52 0.49 0.46 0.45 0.43 0.43 0.47 0.50 0.47 0.40 0.37 0.40 0.44", "LAK, whole hole": "0.00 0.00 0.00 0.00 0.00 0.02 0.07 0.18 0.39 0.56 0.70 0.76 0.78 0.80 0.83 0.91 0.92 0.88 0.80 0.77 0.72 0.58 0.49 0.48 0.46 0.46 0.48 0.45 0.41 0.39 0.36 0.36 0.37 0.38 0.39 0.42 0.41 0.36 0.31 0.32 0.37"}, "peaks_in_eV_(and_Mb)": {"r²SCAN, whole hole": "533.3 (0.83), 535.7 (0.96), 545.8 (0.43)", "r²SCAN, half a hole": "537.2 (1.09), 545.5 (0.50)", "LAK, whole hole": "535.8 (0.92), 545.7 (0.42)"}, "edge_eV": {"r²SCAN, whole hole": 531.8, "r²SCAN, half a hole": 531.58, "LAK, whole hole": 531.67}, "mean_energy_eV": {"r²SCAN, whole hole": 538.53, "r²SCAN, half a hole": 538.81, "LAK, whole hole": 538.51}}, "change_from_the_perfect_film_eV": {"edge": {"r²SCAN, whole hole": -0.31, "r²SCAN, half a hole": -0.38, "LAK, whole hole": -0.36}, "mean energy": {"r²SCAN, whole hole": 0.3, "r²SCAN, half a hole": 0.38, "LAK, whole hole": 0.3}}, "run_times": ["r²SCAN ground state, with core levels and field gradients, in VASP, 2 runs (153 to 154 atoms): 477 to 486 s each on 16 vCPUs (AMD EPYC, Intel Xeon).", "r²SCAN single point with a core hole, and its absorption at that density, in VASP, 2 runs (153 to 154 atoms): 1,062 to 1,876 s each on 16 vCPUs (AMD EPYC).", "r²SCAN single point with half a core hole, and its absorption at that density, in VASP, 2 runs (153 to 154 atoms): 1,602 to 1,830 s each on 16 vCPUs (AMD EPYC).", "LAK single point with a core hole, and its absorption at that density, in VASP, 2 runs (153 to 154 atoms): 1,700 to 1,764 s each on 16 vCPUs (Intel Xeon).", "LAK ground state, with core levels and field gradients, in VASP, 2 runs (153 to 154 atoms): 397 to 521 s each on 16 vCPUs (AMD EPYC, Intel Xeon)."]}